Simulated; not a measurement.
{"formula": "PtI3", "space_group": "C2/c", "property": "point defect", "of": {"defect": "Br on I's site", "site": ["I", "8f", 0.1314, 0.4348, 0.1382]}, "method": {"name": "HSE06 supercell at one k-point, with the atoms held where r²SCAN+rVV10 left them after a search in PBEsol, and corrected for its size", "program": "VASP 6.6.1, with our DFT code for the band gap and the permittivities, and pydefect 0.10.1 for the correction"}, "notes": ["An electron that might trap itself beside it wasn't sought. Only the nearest neighbours are listed, so longer bonds may be left out."], "caution": "Some of these results are doubtful; see the notes after them.", "structure": {"cell": {"a": 6.737, "b": 12.034, "c": 13.333, "beta": 100.94}, "sites": [["Pt", "4c", 0.25, 0.25, 0], ["Pt", "4e", 0, 0.595, 0.25], ["I", "8f", 0.1075, 0.246, 0.6208], ["I", "8f", 0.1314, 0.4348, 0.1382], ["I", "8f", 0.1443, 0.0992, 0.1229]], "relaxed_in": "r²SCAN+rVV10", "starting_structure": "a calculated one from the Materials Project"}, "values": {"host_band_gap_eV": 1.0, "stable_charges": [0], "transition_levels": []}, "ground_state": {"method": "r²SCAN+rVV10", "program": "our DFT code", "energy_above_hull_meV_per_atom": 0, "magnetic_order": "none"}, "notes_on_the_results": {"notes": ["Charges from +2 to −2 were calculated, in a supercell of 48 atoms whose images lie 11.8 Å apart. There, at one mean-value k-point, away from Γ, VASP relaxed 17 defect structures with PBEsol, and then, with r²SCAN+rVV10, the best at each charge that the defect held. A relaxation stops, often at its first step in the second functional, once it is predicted to gain under 4 meV more in the first or 8 meV in the second, and that gain is counted. One that runs out of steps may have up to 50 meV left. The size correction (after Kumagai and Oba) uses a static permittivity of 10 to 24 by axis, from our DFT code's perturbation theory with r²SCAN. That functional gives this crystal a direct gap of only 0.47 eV, so the permittivity is a rough one, from a coarse k-mesh that avoids the points of high symmetry. Of three sites it is on the one that is lowest at a charge of 0, by 0.07 and 0.12 eV in PBEsol. Its other charges were started only there, and on another site its levels may differ.", "VASP then ran HSE06 on one of the defect's structures and on the perfect cell, with the atoms held. Those are the states that were stable in r²SCAN or might become so, and the hybrid hasn't tested any other charge. The valence-band top is the perfect cell's highest level, moved by r²SCAN's step from its k-point to the true top, and the gap of 1.0 eV is HSE06's by our DFT code. These values leave out spin–orbit coupling, which narrows the ground state's gap by 0.05 eV.", "The defect is neutral at every Fermi level, with no level found in the gap. No positive state was found to be stable in the gap. No negative state was found to be stable in the gap.", "Counting from the valence-band top, the study from r²SCAN+rVV10's energies, in the same gap, has no level in the gap.", "At a charge of 0, it has 2 Pt at 2.50 to 3.24 Å, where I had 2 Pt at 2.69 to 3.09 Å.", "The remaining notes are on the crystal's structure and ground state.", "The ground state's band edges weren't searched for again with spin–orbit coupling, so its gap with that may be too wide.", "In r²SCAN+rVV10, a gap as narrow as this crystal's is often half the real one, or less."], "on_the_method": {"known_error": "This sort of defect wasn't checked systematically, but donors' levels deeper than 0.1 eV were 0.3 eV from measured ones on average, and anion vacancies' 0.5 eV."}}, "run_times": {"this_property": ["Our DFT code, r²SCAN single point (16 atoms, 24 k-points): 19 s on 4 vCPUs (AMD EPYC).", "Our DFT code, r²SCAN single point (16 atoms, 80 k-points): 18 s on 16 vCPUs (AMD EPYC).", "Our DFT code, r²SCAN single point with band energies, 2 runs (16 atoms, 50 k-points): 17 s (bands at 30 k-points) and 24 s (bands at 75 k-points) on 16 vCPUs (AMD EPYC).", "Our DFT code, r²SCAN single point with band energies (16 atoms, 45 k-points, bands at 4 k-points): 29 s on 4 vCPUs (Intel Xeon).", "Our DFT code, HSE06 single point with band energies (16 atoms, 30 k-points, bands at 10 k-points): 8.9 min on 32 vCPUs (Intel Xeon).", "Our DFT code, r²SCAN DFPT permittivity and Born charges with their ground state (16 atoms, 24 k-points): 7.6 min on 16 vCPUs (AMD EPYC).", "Our DFT code, r²SCAN DFPT Γ-point phonons with their ground state (16 atoms, 24 k-points): 2.6 min on 16 vCPUs (Intel Xeon).", "pydefect, finite-size charge corrections, 12 runs: 2 to 3 s each on 4 vCPUs (AMD EPYC), summing to 27 s.", "Its runs, timed or not, include those on the perfect crystal, and the semilocal search for the defect's structures."]}}